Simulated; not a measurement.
{"formula": "Na2Sc2Bi2O", "space_group": "I4/mmm", "property": "Bader charges", "method": {"name": "r²SCAN, with Bader's analysis of the density", "program": "our DFT code", "known_error": "In our tests on over 100 crystals, our DFT code's and VASP's mean charges of an element differed by 0.01 e in the median, and by about 0.3 e at most, in perchlorates, where our DFT code's match a calculation with all the electrons."}, "notes": ["A Bader charge is not an oxidation state: in a salt it's usually smaller, and in an alloy it also counts how the atoms share the space.", "Our own script averages the atoms' charges, and gives any maximum of the density on a bond between two like atoms of a non-metal or metalloid to those atoms.", "Electrons between the atoms, as in an electride, count as an atom's unless the density has a maximum there.", "The values leave out spin–orbit coupling."], "caution": "The crystal's structure or ground state is in some doubt; see the notes after the results.", "structure": {"cell": {"a": 4.431, "c": 16.661}, "sites": [["Na", "4e", 0, 0, 0.1759], ["Sc", "4c", 0, 0.5, 0], ["Bi", "4e", 0, 0, 0.373], ["O", "2a", 0, 0, 0]], "relaxed_in": "r²SCAN", "starting_structure": "a calculated one from the Alexandria database"}, "values": {"mean_charges_e": {"Na": 0.82, "Sc": 1.64, "Bi": -1.72, "O": -1.49}, "mean_basin_volumes_Å3": {"Na": 10.3, "Sc": 11.5, "Bi": 52.2, "O": 15.5}}, "ground_state": {"method": "r²SCAN", "program": "our DFT code", "energy_above_hull_meV_per_atom": 24, "magnetic_order": "none"}, "notes_on_the_results": {"notes": ["The remaining notes are on the crystal's structure and ground state.", "The ground state's bands, in r²SCAN, touch or overlap only slightly, and that functional can close a real gap.", "Spin–orbit coupling takes the ground state's density of states at the Fermi level from 0.05 to 0.08 per eV per atom."]}, "run_times": {"this_property": ["Our DFT code, r²SCAN single point with Bader charges (7 atoms, 512 k-points): 21 s on 4 vCPUs (Intel Xeon)."]}}